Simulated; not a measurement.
{"formula": "Sr3YbMn2O8", "space_group": "Amm2", "property": "relaxed structure and formation energy", "method": {"name": "r²SCAN+U (U = 1.7 eV on Mn)", "program": "dft", "known_error": "On oxides and halides with a U in our tests, it missed measured formation enthalpies by 0.03 eV per atom and volumes by 1% on average."}, "notes": ["The values with spin–orbit coupling rest on a further run, with no atom moved and the spins started along c. All the others leave it out.", "The hull is built from a list of measured and predicted phases of these elements, in the same method. Most of those were relaxed by a learned potential and then loosely by DFT, which in a few left the potential's cell as it was.", "The energies of the metals with a U, and of O₂, F₂ and Cl₂, each have a shift that is fitted to measured formation enthalpies.", "The states at the Fermi level are averaged over about 0.1 eV.", "A label such as Sr1 counts that element's sites, in the structure's order.", "The formation energy is relative to fcc Sr (ferromagnetic in r²SCAN, unlike the real metal; the moments lower that metal by about 8 meV per Sr atom), fcc Yb, Mn's fitted energy and O₂'s fitted energy.", "Our list of phases has no other structure of this formula, so none was compared.", "r²SCAN binds trivalent Yb too weakly, by about 0.6 eV for each Yb atom beyond its usual error, and divalent YbCl₂ by 0.4, in our tests against measurement. It also puts Yb's filled 4f levels too high, which narrows the gap of a compound of divalent Yb or closes it.", "r²SCAN+U can choose the wrong magnetic order, or give one to a crystal that really has none."], "caution": "Some of these results are doubtful; see the notes after them.", "values": {"formation_energy_eV_per_atom": -2.811, "energy_above_hull_meV_per_atom": 33, "band_gap_eV": 0.0, "states_at_fermi_level_per_eV_per_atom": 0.36, "unenhanced_sommerfeld_coefficient_mJ_per_K2_per_mol_of_atoms": 0.85, "density_g_per_cm3": 6.3, "volume_Å3_per_atom": 12.69, "magnetic_order": "ferrimagnetic", "kind_of_order_is_decided_in_this_method": false, "net_moment_μB_per_formula_unit": 6.0, "formation_energy_with_spin_orbit_eV_per_atom": -2.817, "band_gap_with_spin_orbit_eV": 0.0, "states_at_fermi_level_with_spin_orbit_per_eV_per_atom": 0.33, "dimensions_of_bonding": 3, "is_polar": true, "nearest_neighbours_Å": {"Mn–O": 1.9, "Yb–O": 2.36, "Sr–O": 2.39}, "neighbours": {"Sr1": "9 O at 2.39 to 2.73 Å", "Sr2 and Sr3": "9 O at 2.39 to 2.72 Å", "Yb": "9 O (1 at 2.36, 4 at 2.43 and 4 at 2.72 Å)", "Mn1 and Mn2": "6 O at 1.90 to 2.08 Å [MnO₆ octahedron, angles 87 to 93°]", "O1": "1 Mn at 1.90 Å and 5 Sr (1 at 2.42 and 4 at 2.71 Å)", "O2 and O3": "1 Mn at 1.92 to 1.93 Å, 3 Sr (1 at 2.39 and 2 at 2.71 Å) and 2 Yb at 2.72 Å", "O4": "1 Mn at 2.08 Å, 1 Yb at 2.36 Å and 4 Sr (2 at 2.72 and 2 at 2.73 Å)", "O5": "2 Mn at 1.91 and 1.92 Å (175° apart), 1 Yb at 2.43 Å and 3 Sr (1 at 2.60, 1 at 2.62 and 1 at 2.67 Å)"}, "shortest_distances_of_other_pairs_Å": {"Yb–Mn": 3.16, "Sr–Mn": 3.21, "Sr–Yb": 3.41, "Sr–Sr": 3.51, "Mn–Mn": 3.82}, "lowest_mixture_of_other_formulas": [{"formula": "Sr7Mn4O15", "space_group": "P2_1/c", "share_of_atoms": 0.413, "formation_energy_eV_per_atom": -2.709, "structure_is_from": "the Materials Project"}, {"formula": "Sr2Mn2O5", "space_group": "Pbam", "share_of_atoms": 0.25, "formation_energy_eV_per_atom": -2.611, "structure_is_from": "the Materials Project"}, {"formula": "Yb2O3", "space_group": "Ia-3", "share_of_atoms": 0.179, "formation_energy_eV_per_atom": -3.558, "structure_is_from": "the Materials Project"}, {"formula": "Sr6Mn3O11", "space_group": "Immm", "share_of_atoms": 0.159, "formation_energy_eV_per_atom": -2.765, "structure_is_from": "our own calculations"}], "energy_above_that_mixture_meV_per_atom": 33}, "structure": {"cell": {"a": 5.41, "b": 5.403, "c": 12.16}, "sites": [["Sr", "2a", 0, 0, 0], ["Sr", "2a", 0, 0, 0.289], ["Sr", "2b", 0.5, 0, 0.4973], ["Yb", "2b", 0.5, 0, 0.7779], ["Mn", "2a", 0, 0, 0.6442], ["Mn", "2b", 0.5, 0, 0.1428], ["O", "2a", 0, 0, 0.4877], ["O", "2a", 0, 0, 0.8032], ["O", "2b", 0.5, 0, 0.3004], ["O", "2b", 0.5, 0, 0.9719], ["O", "8f", 0.258, 0.244, 0.6487]], "relaxed_in": "r²SCAN+U (U = 1.7 eV on Mn)", "before_relaxation": {"source": "a guess, made by putting other elements into another crystal's structure, and relaxing or resizing it with learned potentials", "space_group": "Amm2", "cell": {"a": 5.418, "b": 5.399, "c": 12.088}, "sites": [["Sr", "2a", 0, 0, 0], ["Sr", "2a", 0, 0, 0.2883], ["Sr", "2b", 0.5, 0, 0.4973], ["Yb", "2b", 0.5, 0, 0.7792], ["Mn", "2a", 0, 0, 0.644], ["Mn", "2b", 0.5, 0, 0.1427], ["O", "2a", 0, 0, 0.4875], ["O", "2a", 0, 0, 0.8027], ["O", "2b", 0.5, 0, 0.2999], ["O", "2b", 0.5, 0, 0.9713], ["O", "8f", 0.2574, 0.2441, 0.648]]}}, "notes_on_the_results": {"notes": ["DFT reaches this structure both by itself and after a learned potential has taken the relaxation's first steps. No distortion of lower symmetry was looked for, except any that an order of spins or orbitals brings, so the crystal may be unstable against one.", "Through its 9 O, Sr1 shares faces with 5 Sr and 4 Mn, edges with 2 Sr and 2 Yb, and corners with 4 Sr, 4 Yb and 1 Mn. Through its 9 O, Sr2 shares faces with 1 Sr, 4 Yb and 4 Mn, edges with 4 Sr, and corners with 8 Sr and 1 Mn. Through its 9 O, Sr3 shares faces with 4 Sr, 1 Yb and 4 Mn, edges with 2 Sr and 2 Yb, and corners with 8 Sr and 1 Mn. Through its 9 O, Yb shares faces with 5 Sr and 4 Mn, edges with 4 Sr, and corners with 4 Sr, 4 Yb and 1 Mn. Through its 6 O, Mn1 shares faces with 6 Sr and 2 Yb, and corners with 2 Sr and 4 Mn (Mn–O–Mn 175°). Through its 6 O, Mn2 shares faces with 6 Sr and 2 Yb, and corners with 1 Sr, 1 Yb and 4 Mn (Mn–O–Mn 175°).", "The relaxed crystal is itself among the listed phases, one built by analogy with a form of Sr₃NdMn₂O₈.", "The magnetic order is undecided, since the states that were compared may fill their orbitals differently.", "Occupations of the d shells' natural orbitals, out of 1 for each spin, with U = 1.7 eV on Mn: Mn1, majority 1.00, 0.99 × 2, 0.65, 0.52 and minority 0.29, 0.24, 0.12 × 2, 0.11; Mn2, majority 1.00 × 2, 0.99, 0.63, 0.55 and minority 0.27, 0.25, 0.12, 0.11 × 2.", "The electrons with a U may settle in several states, and this is the lowest that a search found in this cell.", "The crystal comes out as a metal with its U, which suits insulators: a U favours moments, and an order of charges or orbitals that would open a gap can be missed."]}, "run_times": {"relaxation_and_ground_state": ["The learned potential PET-OMat, first guess at the structure, which DFT may not use (14 atoms): 10 s on 4 vCPUs (Intel Xeon).", "r²SCAN+U single point, 26 runs (14 atoms): from 53 s (36 k-points, spin-polarised, light settings) to 5.2 min (75 k-points, spin-polarised) on 4 vCPUs (Intel Xeon), summing to 73 min.", "r²SCAN+U single point, 15 runs (spin-polarised): from 31 s (28 atoms, 60 k-points, light settings) to 13 min (28 atoms, 72 k-points, light settings) on 16 vCPUs, summing to 67 min.", "r²SCAN+U search for the lowest filling of the orbitals, 3 runs (14 atoms, 3×3×3 k-mesh, spin-polarised, light settings): 79 s to 9.9 min each on 4 vCPUs (Intel Xeon), summing to 14 min.", "r²SCAN+U relaxation, 10 runs (spin-polarised): from 2.9 min (28 atoms, 100 k-points, 8 steps) to 8.4 min (14 atoms, 504 k-points, 6 steps) on 16 vCPUs, summing to 46 min.", "r²SCAN+U single point with band energies, 2 runs (14 atoms, 504 k-points, spin-polarised): 3.6 min (bands at 15 k-points) and 13 min (bands at 330 k-points) on 16 vCPUs.", "r²SCAN+U single point with density of states (14 atoms, 108 k-points, 864-point k-mesh for the density of states, spin-polarised): 2.0 min on 16 vCPUs (Intel Xeon).", "r²SCAN+U+SOC single point with density of states (14 atoms, 108 k-points, 864-point k-mesh for the density of states): 13 min on 16 vCPUs (Intel Xeon).", "Together these used 44 vCPU-hours."]}}